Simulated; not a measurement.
{"formula": "NdTe2", "space_group": "P4/nmm", "property": "relaxed structure and ground state", "method": {"name": "LAK", "program": "VASP 6.6.1", "in_general": "The crystal is relaxed with density functional theory in VASP, a plane-wave PAW code, using LAK, a meta-GGA functional, with spin. DFT starts from a learned potential's guess (PET-MAD or PET-OMat) where that lies near the starting structure, and from the starting structure too where the guess goes far. A few collinear magnetic orders are tried wherever a moment survives, and the relaxation keeps the starting symmetry unless such an order lowers it. All this is at 0 K, for perfectly ordered crystals, without zero-point energy, spin–orbit coupling, a Hubbard U or long-range dispersion forces. VASP gives the energies, forces and stresses, and our own optimiser moves the atoms and the cell, with the stress corrected for the finite cutoff.", "caveats": ["Holding 4f in the core can leave false steps in formation energy against La and Lu, which keep it in the valence. We haven't measured them in LAK. A frozen 4f shell overstates the lanthanides' contraction. In our r²SCAN tests against measured cells, insulators' volumes were typically 2% too large with Pr or Nd and 1 to 2% too small with Dy to Tm, against 0.5% too large with Y, La or Lu.", "Our PAW files hold the 4f electrons of Nd in the core, as those of a trivalent ion, so its 4f moments and levels are left out unless a method treats that shell by name."]}, "notes": ["Nd is calculated as trivalent, with its 4f electrons held in the core, so their moment and levels are left out.", "Holding 4f in the core can leave false steps in formation energy against La and Lu, which keep it in the valence. We haven't measured them in LAK. A frozen 4f shell overstates the lanthanides' contraction. In our r²SCAN tests against measured cells, insulators' volumes were typically 2% too large with Pr or Nd and 1 to 2% too small with Dy to Tm, against 0.5% too large with Y, La or Lu."], "values": {"volume_Å3_per_atom": 32.72, "density_g_per_cm3": 6.76, "formation_energy_eV_per_atom": -1.304, "band_gap_eV": 0.0, "magnetic_order_without_4f_moments": "none"}, "structure": {"origin_choice": 2, "cell": {"a": 4.593, "c": 9.306}, "sites": [["Nd", "2c", 0.25, 0.25, 0.2706], ["Te", "2a", 0.75, 0.25, 0], ["Te", "2c", 0.25, 0.25, 0.6288]], "relaxed_in": "LAK", "starting_structure": "a calculated one from the Materials Project", "before_relaxation": {"space_group": "P4/nmm", "origin_choice": 2, "cell": {"a": 4.514, "c": 9.171}, "sites": [["Nd", "2c", 0.25, 0.25, 0.2721], ["Te", "2a", 0.75, 0.25, 0], ["Te", "2c", 0.25, 0.25, 0.6297]]}}, "notes_on_the_results": {"notes": ["Relaxed NdTe₂: space group P4/nmm, 6 atoms in the primitive cell, 32.72 Å³ per atom, 6.76 g/cm³", "Neighbours: Nd has 9 Te (1 at 3.33, 4 at 3.38 and 4 at 3.41 Å). Te1 has 4 Te at 3.25 Å and 4 Nd at 3.41 Å. Te2 has 5 Nd (1 at 3.33 and 4 at 3.38 Å).", "Formation energy: −1.304 eV per atom, from double hcp Nd (space group P6_3/mmc, with weak antiferromagnetic 5d moments in LAK) and trigonal Te (space group P3_121).", "Magnetism: no moments. No lower state came from starting with parallel spins. The first, coarse run had moments, which died in the relaxation. Nd's 4f moment is left out, since its 4f electrons are held in the core.", "Band gap (LAK): none, so it is a metal. The density of states at the Fermi level, averaged over about 0.1 eV, is 0.15 per eV per atom."]}, "run_times": {"this_calculation": ["The learned potential PET-OMat, first guess at the structure, which DFT may not use (6 atoms): 10 s on 4 vCPUs (AMD EPYC).", "VASP, LAK single point, 4 runs (6 atoms): from 69 s (128 k-points, light settings) to 2.5 min (128 k-points, spin-polarised, light settings) on 4 vCPUs (AMD EPYC), summing to 6.4 min.", "The learned potential PET-OMat, finite-difference Hessian to precondition DFT's relaxation, 3 runs (6 atoms): 9 s each on 4 vCPUs (Intel Xeon), summing to 27 s.", "VASP, LAK relaxation, 3 runs (6 atoms, 4 steps): from 1.7 min (216 k-points) to 5.8 min (128 k-points, spin-polarised) on 16 vCPUs (AMD EPYC), summing to 12 min.", "VASP, LAK single point with band energies (6 atoms, 216 k-points, bands at 65 k-points): 4.1 min on 4 vCPUs (AMD EPYC).", "Together these used 4.0 vCPU-hours."]}}